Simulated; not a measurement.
{"formula": "Ba2ReO5", "space_group": "Pnma", "property": "surface energy and band edges", "of": {"face": "(1 0 0)", "termination": "BaO2 (out of BaReO2), with O at 0.41 Å, Re (out of BaReO2) at 1.14 Å and BaO at 2.21 Å beneath it as cut"}, "method": {"name": "r²SCAN on a slab, with HSE06 for the band edges that are marked so", "program": "dft", "known_error": "Magnets with a gap are untested, and on ten faces of other crystals ionisation energies were on average 0.8 eV too low in r²SCAN and 0.4 eV off in HSE06, and up to 1.7 and 1.1 too low."}, "notes": ["The slab was started in the crystal's magnetic order, and no other was tried at the face.", "The band edges given are the crystal's own.", "The surface stress is rough: in our test on one face of a metal, it went from 0.8 to 1.9 N/m with the mesh and the thickness.", "The moments are sizes, for each element's outermost atoms, however deep those lie. Each is within a sphere whose radius is about 0.4 of its atom's shortest bond, so a change in that bond at the face changes the value by that alone.", "The cut isn't flat, but goes round some atoms.", "The cut breaks 24.0 Ba–O (2.71 to 2.91 Å) bonds per nm², for the two new faces together.", "The slab's atoms weren't shaken in DFT, so any distortion that orders the orbitals at the face may have been missed. In our tests with a U on six faces whose ions have a choice of orbitals, shaking lowered two surface energies, by 12 and 23%.", "The slab is bare and stoichiometric. A learned potential (PET-OMat) chose its cut and starting positions, from which r²SCAN relaxed it, with its middle held. A reconstruction may have been missed.", "The values leave out spin–orbit coupling.", "The remaining notes are on the crystal's structure and ground state.", "The magnetic orders were compared without spin–orbit coupling, which is strong on Re, and can change which is lowest.", "r²SCAN can choose the wrong magnetic order, or give one to a crystal that really has none."], "caution": "Some of these results are doubtful; see the notes after them.", "structure": {"cell": {"a": 7.31, "b": 5.817, "c": 11.452}, "sites": [["Ba", "4c", 0.0315, 0.25, 0.2106], ["Ba", "4c", 0.3313, 0.25, 0.9224], ["Re", "4c", 0.3261, 0.25, 0.5646], ["O", "4a", 0, 0, 0], ["O", "4c", 0.226, 0.25, 0.4123], ["O", "4c", 0.4765, 0.25, 0.69], ["O", "8d", 0.1702, 0.0139, 0.6167]], "relaxed_in": "r²SCAN", "starting_structure": "a measured one from the Crystallography Open Database", "slab": {"atoms": 96, "thickness_A": 21.9, "surface_cell": {"a": 5.82, "b": 11.45, "gamma": 90.0}}}, "values": {"surface_energy_J_per_m2": 0.63, "ionisation_energy_eV": 2.39, "electron_affinity_eV": 2.26, "ionisation_energy_hse06_eV": 3.38, "electron_affinity_hse06_eV": 2.04, "work_function_eV": 2.31, "gap_at_face_eV": 0.0, "tensile_surface_stress_averaged_over_directions_N_per_m": 1.0, "outer_atoms_move_out_from_slab_middle_A": {"O": -0.1, "Ba": -0.21}, "moment_within_spheres_of_topmost_atoms_μB": {"Re": 0.08}, "their_moment_within_spheres_in_the_crystal_μB": {"Re": 0.32}}, "ground_state": {"method": "r²SCAN", "program": "dft", "energy_above_hull_meV_per_atom": 0, "magnetic_order": "antiferromagnetic"}, "notes_on_the_results": {"notes": ["The slab has no gap. That may be because its faces have states of their own, but also because its d or f electrons have filled other orbitals than in the crystal, so all its values are doubtful.", "HSE06 was run on a mesh that is coarse for a slab with no gap, so its band edges are less sure.", "The remaining notes are on the crystal's structure and ground state.", "Against the structure on which the magnetic orders were first compared, the lowest one's relaxation strains the crystal by up to 2.0% and shifts atoms by up to 0.07 Å.", "Without a U, the gap in r²SCAN of a compound with moments on an open d shell can be several times too narrow."]}, "run_times": {"this_property": ["The learned potential PET-OMat, first guess at the structure, which DFT may not use (32 atoms): 9 s on 4 vCPUs (Intel Xeon).", "The learned potential PET-OMat, screening and relaxations of candidate slabs, 4 runs: from 90 s (at most 96 atoms, 1 face) to 7.4 min (at most 96 atoms, 11 faces) on 16 vCPUs, summing to 17 min.", "r²SCAN relaxation in a fixed cell, 10 runs (spin-polarised, cell with vacuum): from 58 s (32 atoms, 16 k-points, 6 steps) to 9.2 min (96 atoms, 28 k-points, 8 steps) on 16 vCPUs (AMD EPYC), summing to 41 min.", "r²SCAN single point, 13 runs (spin-polarised): from 26 s (32 atoms, 20 k-points, cell with vacuum) to 11 min (96 atoms, 40 k-points, cell with vacuum) on 16 vCPUs, summing to 44 min.", "r²SCAN single point (32 atoms, 9 k-points, spin-polarised, cell with vacuum): 63 s on 4 vCPUs (Intel Xeon).", "r²SCAN single point with band energies, 2 runs (spin-polarised): 19 s (32 atoms, 54 k-points, bands at 1 k-point) and 3.2 min (64 atoms, 20 k-points, bands at 22 k-points, cell with vacuum) on 16 vCPUs (AMD EPYC).", "r²SCAN single point with band energies (32 atoms, 18 k-points, bands at 1 k-point, spin-polarised): 47 s on 4 vCPUs (Intel Xeon).", "HSE06 single point with band energies (32 atoms, 18 k-points, bands at 1 k-point, spin-polarised): 86 s on 16 vCPUs (AMD EPYC).", "HSE06 single point, 3 runs (spin-polarised, cell with vacuum): from 2.1 min (32 atoms, 9 k-points) to 12 min (64 atoms, 8 k-points) on 16 vCPUs (AMD EPYC), summing to 24 min.", "Together these used 35 vCPU-hours.", "These runs were for 4 cuts of its faces together."]}}